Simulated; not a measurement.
{"formula": "SiC", "space_group": "P3m1", "property": "point defect", "of": {"defect": "Si on C's site", "site": ["C", "1a", 0, 0, 0.4751]}, "method": {"name": "r²SCAN supercell at one k-point, searched from several starting structures in PBEsol, corrected for its size, and set against HSE06's band edges", "program": "VASP 6.6.1, with our DFT code for the band edges and the permittivity, and pydefect 0.10.1 for the correction", "known_error": "This sort of defect wasn't checked systematically, but donors' levels deeper than 0.1 eV were 0.4 eV from measured ones on average, and anion vacancies' 0.6 eV; formation energies were 0.5 eV off for Schottky and Frenkel pairs, nearly all in halides, and a like calculation of neutral oxygen vacancies was 0.8 eV off."}, "notes": ["An electron that might trap itself beside it wasn't sought. Only the nearest neighbours are listed, so longer bonds may be left out.", "The remaining notes are on the crystal's structure and ground state.", "The gap in r²SCAN is typically 20 to 30% too narrow, by our tests."], "caution": "Some of these results are doubtful; see the notes after them.", "values": {"stable_charges": null, "transition_levels": null, "formation_energy_with_fermi_level_at_valence_band_top_eV": null, "formation_energy_with_fermi_level_in_mid_gap_eV": null}, "structure": {"cell": {"a": 3.078, "c": 25.182}, "sites": [["Si", "1a", 0, 0, 0], ["Si", "1a", 0, 0, 0.2001], ["Si", "1a", 0, 0, 0.4001], ["Si", "1a", 0, 0, 0.6002], ["Si", "1b", "1/3", "2/3", 0.1001], ["Si", "1b", "1/3", "2/3", 0.5002], ["Si", "1b", "1/3", "2/3", 0.8001], ["Si", "1c", "2/3", "1/3", 0.3001], ["Si", "1c", "2/3", "1/3", 0.7], ["Si", "1c", "2/3", "1/3", 0.9001], ["C", "1a", 0, 0, 0.075], ["C", "1a", 0, 0, 0.275], ["C", "1a", 0, 0, 0.4751], ["C", "1a", 0, 0, 0.6752], ["C", "1b", "1/3", "2/3", 0.1753], ["C", "1b", "1/3", "2/3", 0.5754], ["C", "1b", "1/3", "2/3", 0.8753], ["C", "1c", "2/3", "1/3", 0.3753], ["C", "1c", "2/3", "1/3", 0.775], ["C", "1c", "2/3", "1/3", 0.9751]], "relaxed_in": "r²SCAN", "starting_structure": "a measured one from the Crystallography Open Database"}, "ground_state": {"method": "r²SCAN", "program": "our DFT code", "energy_above_hull_meV_per_atom": 0, "magnetic_order": "none"}, "notes_on_the_results": {"notes": ["Charges from +2 to −2 were calculated, in a supercell of 180 atoms whose images lie 9.2 Å apart. There, at one mean-value k-point, away from Γ, VASP relaxed 17 defect structures with PBEsol, and then, with r²SCAN, the best at each charge that the defect held. A relaxation stops, often at its first step in the second functional, once it is predicted to gain under 4 meV more in the first or 8 meV in the second, and that gain is counted. One that runs out of steps may have up to 50 meV left. The size correction (after Kumagai and Oba) uses a static permittivity of 9.8 to 10.3 by axis. Of three sites it is on the one that is lowest at a charge of 0, by 0.03 and 0.04 eV in PBEsol. Its other charges were started only there, and on another site its levels may differ. Of the ten sites that C has, only three were calculated.", "The band edges are HSE06's, by our DFT code, 2.9 eV apart. Aligned by the mean electrostatic potential, HSE06's valence-band top lies 0.49 eV below r²SCAN's, and its conduction-band bottom 0.03 eV above r²SCAN's, whose gap is 2.38 eV with the supercell's settings. Unless it is said below, a deep level stays put while those edges move, so its depth changes by that edge's shift.", "The defect's levels aren't settled, since the search for a trapped hole found only one that has at most a quarter of its orbital on any one atom, and whose depth this method can't give. Such a carrier can still be a small polaron that one atom shares with its neighbours. By r²SCAN or r²SCAN+rVV10, with the self-interaction taken out, most that we examined had over two thirds of their orbital on seven atoms.", "What follows is what came out all the same, and none of it is settled. As the Fermi level rises through the gap, the defect's charge goes from +2 to 0. (+2/0) isn't settled: at a charge of +1, its electron might trap itself in so polar a crystal, and no distortion that would trap it was calculated. Whatever that state's energy, the charges +2 and 0 cross 0.59 eV above the valence-band top and 2.31 eV below the conduction-band bottom. The charge of 0 may not be stable at all, since the state at a charge of +1 may lie lower.", "At a charge of 0, it has 4 Si at 2.13 Å, where C had 4 Si at 1.89 Å. At a charge of +2, it has 4 Si at 2.14 to 2.26 Å, where C had 4 Si at 1.89 Å.", "Formation energy, not settled: 3.98 eV with the Fermi level in mid-gap (2.81 eV at the valence-band top and 3.98 eV at the conduction-band bottom), under the conditions of growth that favour the defect most, with chemical potentials, counted from the elements at 0 K, of 0.00 eV for Si and −0.60 eV for C, in equilibrium with elemental Si. Under the conditions that favour it least, it costs 1.20 eV more.", "These further numbers aren't settled. A state at a charge of +1 isn't counted, since a carrier might trap itself more deeply. If it is counted, then by r²SCAN's own states, at +2, +1 and 0, (+2/+1) lies 0.33 eV above the valence-band top, and (+1/0) lies 0.85 eV above the valence-band top. At a charge of +1 the search for a trapped hole found one that is bound by 0.80 eV, but only 24% of it lies on its leading atom. The distortion that traps the hole costs 0.37 eV, so that its light would peak at 1.74 eV.", "The remaining notes are on the crystal's structure and ground state.", "Another structure of this formula is level with the crystal within the error of its estimate. The estimate rests on a stored DFT result in VASP's r²SCAN, shifted by a fit to the scale of our DFT code's r²SCAN. Only the shift depends on a structure that a learned potential relaxed."]}, "run_times": {"this_property": ["Our DFT code, r²SCAN single point (20 atoms, 64 k-points): 9 s on 4 vCPUs (AMD EPYC 7R13).", "Our DFT code, HSE06 single point (20 atoms, 64 k-points): 28 s on 16 vCPUs (AMD EPYC).", "Our DFT code, r²SCAN single point with band energies (20 atoms, 144 k-points, bands at 4 k-points): 10 s on 4 vCPUs (Intel Xeon 6975P-C).", "Our DFT code, r²SCAN DFPT Γ-point phonons, permittivity and Born charges with their ground state (20 atoms, 64 k-points, further k-points of its own for the field's response): 5 s on one H100 GPU.", "pydefect, finite-size charge corrections, 19 runs: 3 to 9 s each on 4 vCPUs, summing to 84 s.", "Its runs, timed or not, include those on the perfect crystal, and any on an element, but not those behind its hull of competing phases."]}}